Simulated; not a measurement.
{"formula": "NbVO5", "space_group": "Pnma", "property": "orbital make-up of the electronic states", "method": {"name": "r²SCAN, with Löwdin's projections of the states", "program": "our DFT code", "known_error": "In our tests on 61 crystals, our DFT code and VASP agreed within 0.05 eV on a centre and 1 point on a share nine times in ten, but another choice of orbitals often changes a share by 10 to 60% of itself, and typically moves a centre by 0.1 eV, or by 0.3 for an early metal's d and 0.7 for a metal's p."}, "notes": ["Our DFT code projects the states on free atoms' orbitals, made orthogonal by Löwdin's method, and our own script averages over energy, so counts and shares are approximate.", "A shell's centre is the mean energy of the middle 80% of its filled states, over all its element's atoms, and its marks are the means around their 10% and 90% points. Its count includes its share of the bonds, so a formally empty shell has one too.", "What a shell has below the lowest energy that is counted, as in the 2s bands of N, O and F, is left out, so its count can be short.", "Energies are from the valence-band top, and states are counted down to −12 eV. A shell may have gaps between its marks, so its centre is a mean and needn't be a level. Weight in a distant band can pull a mark far out, and the centre too.", "The shares of the highest filled and the lowest empty state are means over any states that are degenerate with them. Those within 0.3 eV can differ, since a flatter band nearby can outweigh that state.", "The rest of the states lies in shells that aren't named, such as most elements' outer s, or in no orbital, as between the atoms. Most metals' empty p shells aren't projected on, so their neighbours' counts and shares take in part of that weight.", "The remaining notes are on the crystal's structure and ground state.", "In our tests on thirteen oxides of pentavalent V, the gap in r²SCAN was from 13% narrower than the measured one to 30% wider, and more often wider."], "structure": {"cell": {"a": 11.902, "b": 5.557, "c": 6.981}, "sites": [["Nb", "4c", 0.0588, 0.25, 0.1564], ["V", "4c", 0.346, 0.25, 0.9706], ["O", "4a", 0, 0, 0], ["O", "4c", 0.2045, 0.25, 0.0285], ["O", "4c", 0.4233, 0.25, 0.1776], ["O", "8d", 0.1237, 0.5011, 0.3426]], "relaxed_in": "r²SCAN", "starting_structure": "a calculated one from the Materials Cloud three-dimensional crystals database, as copied in the data set Massive Atomic Diversity"}, "values": {"filled_shells": {"Nb 4d": {"electrons_per_atom": 2.4, "centre_eV": -3.72, "lower_mark_eV": -5.2, "upper_mark_eV": -2.0}, "V 3d": {"electrons_per_atom": 2.9, "centre_eV": -3.27, "lower_mark_eV": -4.8, "upper_mark_eV": -1.8}, "O 2p": {"electrons_per_atom": 4.8, "centre_eV": -2.29, "lower_mark_eV": -4.4, "upper_mark_eV": -0.5}}, "shares_within_0.3_eV_of_the_valence_band_top_percent": {"O 2p": 98, "V 3d": 1, "the rest": 1}, "shares_within_0.3_eV_of_the_conduction_band_bottom_percent": {"Nb 4d": 52, "V 3d": 38, "O 2p": 9, "the rest": 1}, "shares_of_the_highest_filled_state_percent": {"O 2p": 99}, "shares_of_the_lowest_empty_state_percent": {"Nb 4d": 47, "V 3d": 45, "O 2p": 7}}, "ground_state": {"method": "r²SCAN", "program": "our DFT code", "energy_above_hull_meV_per_atom": 0, "magnetic_order": "none"}, "run_times": {"this_property": ["Our DFT code, r²SCAN single point with density of states (28 atoms, 60 k-points, 400-point k-mesh for the density of states): 56 s on 16 vCPUs (Intel Xeon)."]}}